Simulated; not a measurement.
{"formula": "Tl6VBr8", "space_group": "Fm-3m", "property": "effective masses", "method": {"name": "r²SCAN+U+rVV10 without spin–orbit coupling or phonons, as the bare bands' conductivity masses, averaged over each edge's carriers at 300 K", "program": "The DFT code and BoltzTraP2 26.3.1", "known_error": "We have no test on magnets, whose masses depend strongly on the functional and the U."}, "notes": ["The distance to the next band is the least at one k-point, among the states within 0.1 eV of the edge.", "The masses are averaged over magnetic domains.", "Spin–orbit coupling on its heavy atoms can change the masses markedly.", "The moments are held in their order, which a real crystal may have lost at 300 K. Another order, even of nearly the same energy, can halve or double a heavy mass.", "These masses can depend strongly on the U, and with the same U two codes differed by a quarter in one of our tests. Real carriers in such a crystal may hop as small polarons, which are left out.", "The remaining notes are on the crystal's structure and ground state.", "In our tests on five chlorides and bromides, the gap in r²SCAN with a U was up to 1.5 eV too narrow.", "With spin–orbit coupling a gap in r²SCAN+U+rVV10 is usually too narrow, so it needn't be nearer the real one than the gap without.", "r²SCAN+U+rVV10 can choose the wrong magnetic order, or give one to a crystal that really has none."], "caution": "The crystal's structure or ground state is in some doubt; see the notes after the results.", "structure": {"cell": {"a": 13.04}, "sites": [["Tl", "24d", 0, 0.25, 0.25], ["V", "4a", 0, 0, 0], ["Br", "8c", 0.25, 0.25, 0.25], ["Br", "24e", 0.2071, 0, 0]], "relaxed_in": "r²SCAN+U+rVV10 (U = 1 eV on V)", "starting_structure": "a calculated one, made by putting other elements into a structure from the Materials Project or the Crystallography Open Database and relaxing it with the learned potential PET-OMat"}, "values": {"electron_mass_mₑ": 0.32, "electron_density_of_states_mass_mₑ": 0.31, "effective_density_of_conduction_states_at_300_K_per_cm3": 4.3e+18, "distance_to_the_next_conduction_band_of_its_spin_eV": 0.37, "hole_mass_mₑ": 1.2, "hole_density_of_states_mass_mₑ": 1.4, "effective_density_of_valence_states_at_300_K_per_cm3": 4.2e+19, "distance_to_the_next_valence_band_of_its_spin_eV": 0.08}, "ground_state": {"method": "r²SCAN+U+rVV10", "program": "dft", "energy_above_hull_meV_per_atom": 61, "magnetic_order": "antiferromagnetic", "kind_of_order_is_decided_in_this_method": false}, "notes_on_the_results": {"notes": ["The magnetic cell is twice as large as the crystal's primitive cell. That folds the bands, so the next band can be the same one, brought from another wavevector.", "The remaining notes are on the crystal's structure and ground state.", "The magnetic order is undecided, since the lowest states are too close to rank with confidence. The spins lie 9.2 Å or more apart and hardly couple, so they would be paramagnetic at all but the lowest temperatures.", "The gap depends on the order: in r²SCAN+U+rVV10 and on the same k-points, another state, with a net moment of 3.0 μB per formula unit, has a gap that is 0.05 eV narrower.", "The ground state's band edges weren't searched for again with spin–orbit coupling, so its gap with that may be too wide."]}, "run_times": {"this_property": ["r²SCAN+U+rVV10 single point with band energies, 6 runs (30 atoms, 32 k-points, spin-polarised): from 48 s (bands at 15 k-points) to 6.3 min (bands at 320 k-points) on 16 vCPUs (Intel Xeon), summing to 18 min.", "BoltzTraP2, band interpolation and Boltzmann transport (30 atoms, 16 bands, 163 irreducible k-points): 4 s on 4 vCPUs (Intel Xeon).", "Together these used 4.8 vCPU-hours."]}}